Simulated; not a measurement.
{"formula": "C16H12K2O6", "space_group": "P2_1/c", "property": "point defect", "of": {"defect": "Cl on O's site", "site": ["O", "4e", 0.0805, 0.6559, 0.3218]}, "method": {"name": "HSE06 supercell at one k-point, with the atoms held where r²SCAN+rVV10 left them after a search in PBEsol, and corrected for its size", "program": "VASP 6.6.1, with our DFT code for the band gap and the permittivities, and pydefect 0.10.1 for the correction"}, "notes": ["Only the nearest neighbours are listed, so longer bonds may be left out.", "The remaining notes are on the crystal's structure and ground state.", "The gap in r²SCAN+rVV10 is typically 20 to 30% too narrow, by our tests."], "caution": "Some of these results are doubtful; see the notes after them.", "structure": {"cell": {"a": 18.119, "b": 3.916, "c": 11.206, "beta": 108.36}, "sites": [["K", "4e", 0.0613, 0.1816, 0.1496], ["H", "4e", 0.1917, 0.7118, 0.2439], ["H", "4e", 0.2321, 0.1177, 0.6132], ["H", "4e", 0.3221, 0.5962, 0.7471], ["H", "4e", 0.362, 0.1891, 0.1178], ["H", "4e", 0.4356, 0.6427, 0.5472], ["H", "4e", 0.492, 0.2308, 0.1055], ["C", "4e", 0.1225, 0.7137, 0.9236], ["C", "4e", 0.2022, 0.5956, 0.9281], ["C", "4e", 0.2288, 0.6548, 0.8255], ["C", "4e", 0.2515, 0.0712, 0.5326], ["C", "4e", 0.3015, 0.5457, 0.8263], ["C", "4e", 0.3249, 0.1822, 0.5353], ["C", "4e", 0.3492, 0.1301, 0.4304], ["C", "4e", 0.4678, 0.068, 0.0228], ["O", "4e", 0.0805, 0.6559, 0.3218], ["O", "4e", 0.1012, 0.674, 0.0197], ["O", "4e", 0.4186, 0.2395, 0.4211]], "relaxed_in": "r²SCAN+rVV10", "starting_structure": "a measured one from the Crystallography Open Database"}, "values": {"host_band_gap_eV": 4.7, "stable_charges": [1, 0], "transition_levels": [{"charges": "+1/0", "above_valence_band_eV": 2.78, "below_conduction_band_eV": 1.92}]}, "ground_state": {"method": "r²SCAN+rVV10", "program": "our DFT code", "energy_above_hull_meV_per_atom": 178, "magnetic_order": "none"}, "notes_on_the_results": {"notes": ["Charges from +1 to −1 were calculated, in a supercell of 216 atoms whose images lie 11.2 Å apart. There, at one mean-value k-point, away from Γ, VASP relaxed twelve defect structures with PBEsol, and then, with r²SCAN+rVV10, the best at each charge that the defect held. A relaxation stops, often at its first step in the second functional, once it is predicted to gain under 4 meV more in the first or 8 meV in the second, and that gain is counted. One that runs out of steps may have up to 50 meV left. The size correction (after Kumagai and Oba) uses a static permittivity of 3.1 to 4.4 by axis. Of three sites it is on the one that is lowest at a charge of +1, by 0.12 and 1.83 eV in PBEsol. Its other charges were started only there, and on another site its levels may differ.", "VASP then ran HSE06 on three of the defect's structures and on the perfect cell, with the atoms held. Those are the states that were stable in r²SCAN or might become so, and the hybrid hasn't tested any other charge. The valence-band top is the perfect cell's highest level, moved by r²SCAN's step from its k-point to the true top, and the gap of 4.7 eV is HSE06's by our DFT code.", "As the Fermi level rises through the gap, the defect's charge goes from +1 to 0. (+1/0) lies 2.78 eV above the valence-band top and 1.92 eV below the conduction-band bottom. No negative state was found to be stable in the gap (though the crossing (0/−1) lies only 0.32 eV inside the conduction band).", "Counting from the valence-band top, the study from r²SCAN+rVV10's energies, in the same gap, has (+1/0) at 2.67 eV; (0/−1) at 4.62 eV.", "At a charge of +1, it has 1 C at 1.79 Å, where O had 1 C at 1.26 Å, and lies 0.4 Å off the site. At a charge of 0, with one unpaired electron and 76% of the atoms' spin on four C and one O, it has 1 C at 1.85 Å, where O had 1 C at 1.26 Å, and lies 0.5 Å off the site.", "At a charge of −1, HSE06 leaves a force of 1.0 eV/Å, net of any in the perfect cell, on an atom of a localised state that misses being stable by 0.32 eV, so that state might gain up to some tenths of an eV by relaxing.", "HSE06 often makes so wide a gap too narrow, by a few tenths of an eV or, in the widest, by over 2 eV, so levels may lie further from one edge or both than is given, and one just inside the true gap may be missed."], "on_the_method": {"known_error": "Twenty donors' levels were 0.13 eV from measured ones on average, but the eight deeper than 0.1 eV were 0.3 off and the worst 1.2."}}, "run_times": {"this_property": ["Our DFT code, r²SCAN single point, 2 runs (72 atoms): 9 s (18 k-points) and 20 s (60 k-points) on 16 vCPUs (AMD EPYC).", "Our DFT code, r²SCAN single point with band energies, 3 runs (72 atoms): from 15 s (18 k-points, bands at 11 k-points) to 22 s (18 k-points, bands at 37 k-points) on 16 vCPUs (AMD EPYC), summing to 52 s.", "Our DFT code, HSE06 single point with band energies (72 atoms, 10 k-points, bands at 1 k-point): 3.0 min on 32 vCPUs (AMD EPYC).", "Our DFT code, r²SCAN DFPT Γ-point phonons, permittivity and Born charges with their ground state (72 atoms, 18 k-points, further k-points of its own for the field's response): 4.6 min on 16 vCPUs (AMD EPYC).", "pydefect, finite-size charge corrections, 13 runs: 3 to 5 s each on 4 vCPUs (AMD EPYC), summing to 54 s.", "Its runs, timed or not, include those on the perfect crystal, and the semilocal search for the defect's structures."]}}